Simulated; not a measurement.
{"formula": "Ni2RhZnC", "space_group": "P4/mmm", "property": "orbital make-up of the electronic states", "method": {"name": "r²SCAN, with Löwdin's projections of the states", "program": "our DFT code", "known_error": "In our tests on 61 crystals, our DFT code and VASP agreed within 0.05 eV on a centre and 1 point on a share nine times in ten, but another choice of orbitals often changes a share by 10 to 60% of itself, and typically moves a centre by 0.1 eV, or by 0.3 for an early metal's d and 0.7 for a metal's p."}, "notes": ["Our DFT code projects the states on free atoms' orbitals, made orthogonal by Löwdin's method, and our own script averages over energy, so counts and shares are approximate.", "A shell's centre is the mean energy of the middle 80% of its filled states, over all its element's atoms, and its marks are the means around their 10% and 90% points. Its count includes its share of the bonds, so a formally empty shell has one too.", "In our tests against measurement (in arXiv:1505.05245 and arXiv:2007.11150), r²SCAN put the d states of Zn and Cd 1.6 to 3.2 eV too high.", "Energies are from the Fermi level, and states are counted down to −12 eV, or −17 for Zn 3d and C 2p. A shell may have gaps between its marks, so its centre is a mean and needn't be a level. Weight in a distant band can pull a mark far out, and the centre too.", "Densities of states are of both spins, and are converged to about 5%, except beside narrow peaks and in dips. Those at the Fermi level are averaged over about 0.1 eV, so beside a steep edge they take in its tail.", "The rest of the states lies in shells that aren't named, such as most elements' outer s, or in no orbital, as between the atoms. Most metals' empty p shells aren't projected on, so their neighbours' counts and shares take in part of that weight."], "caution": "The crystal's structure or ground state is in some doubt; see the notes after the results.", "values": {"filled_shells": {"Ni 3d": {"electrons_per_atom": 8.8, "centre_eV": -2.17, "lower_mark_eV": -4.6, "upper_mark_eV": -0.9}, "Rh 4d": {"electrons_per_atom": 8.2, "centre_eV": -3.33, "lower_mark_eV": -6.6, "upper_mark_eV": -1.2}, "Zn 3d": {"electrons_per_atom": 10.0, "centre_eV": -7.4, "lower_mark_eV": -7.7, "upper_mark_eV": -6.9}, "C 2p": {"electrons_per_atom": 3.4, "centre_eV": -6.11, "lower_mark_eV": -8.0, "upper_mark_eV": -2.8}}, "states_at_the_fermi_level_per_eV_per_atom": 0.71, "mean_states_per_eV_per_atom_in_ranges_from_the_fermi_level": {"−1.5 to 0 eV": 1.03, "−0.3 to 0 eV": 0.55, "0 to 0.3 eV": 0.64, "0 to 1.5 eV": 0.41}, "shares_at_the_fermi_level_percent": {"Ni 3d": 52, "Rh 4d": 17, "C 2p": 17, "the rest": 15}, "states_at_the_fermi_level_per_eV_per_atom_of_its_element": {"Ni 3d": 0.92, "Rh 4d": 0.61, "Zn 3d": 0.002, "C 2p": 0.59}}, "structure": {"cell": {"a": 3.76, "c": 3.97}, "sites": [["Ni", "2e", 0, 0.5, 0.5], ["Rh", "1a", 0, 0, 0], ["Zn", "1c", 0.5, 0.5, 0], ["C", "1b", 0, 0, 0.5]], "relaxed_in": "r²SCAN", "starting_structure": "a calculated one from the Alexandria database"}, "ground_state": {"method": "r²SCAN", "program": "our DFT code", "energy_above_hull_meV_per_atom": 100, "magnetic_order": "none", "kind_of_order_is_decided_in_this_method": false}, "notes_on_the_results": {"notes": ["Within 1.5 eV of the Fermi level the density of states, per eV and atom and averaged over about 0.1 eV, is highest (2.33) at −1.30 eV. It stays above half of that from −1.58 to −1.02 eV, which reaches beyond those 1.5 eV. Within 1.5 eV of the Fermi level it is lowest (0.14) at −0.45 eV.", "The remaining notes are on the crystal's structure and ground state.", "The magnetic order is undecided, since the lowest states are too close to rank with confidence."]}, "run_times": {"this_property": ["Our DFT code, r²SCAN single point with density of states (5 atoms, 900 k-points, 5,508-point k-mesh for the density of states): 30 s on 4 vCPUs (AMD EPYC)."]}}